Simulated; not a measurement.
{"film": "Ru", "face": "Ru(0001)", "precursor": "RuF5", "co_reactants": ["Al(CH3)3"], "about": "A calculated cycle of thermal atomic layer deposition (ALD), in growth on one face of the film itself, so it says nothing of nucleation on another material. Its values are calculated, and use a measurement only where they say so. The precursor and the process may never have been tried, and volatility wasn't calculated. * marks an adsorbed species, (g) a gas and (s) a solid. Formulas show which atoms are joined, and no multiple bonds.", "caveat": "In rev-vdW-DF2's tests of this slab with Cl, CO and an adatom, a finer k-mesh than the energies' moved an energy of adsorption by up to 0.01 eV (0.5%), a wider cell (where the site was the same) by 0.01 eV (0.6%), and more held layers by 0.07 eV (3.3%), where the percentages are of those energies' mean size.", "series": ["Thermal ALD on Ru(0001) with Al(CH3)3, in which the metal's precursor changes", "Thermal ALD on Ru(0001) from RuF5, in which the co-reactant changes", "Thermal ALD from RuF5 and Al(CH3)3, in which the film or its face changes"], "conditions": "RuF5 at 10 Pa for 2 s, then Al(CH3)3 at 100 Pa for 10 s, each followed by 5 s in vacuum. Single RuF5 units are in equilibrium with larger molecules, which are taken to land as such units with no barrier. Single Al(CH3)3 units are in equilibrium with larger molecules, which are taken to land as such units with no barrier.", "method": {"slab": "The slab was cut from the crystal at rev-vdW-DF2's lattice (a = 2.711, c = 4.276 Å), and is 6.4 Å thick, with its lowest 50% of atoms held.", "dft": "Plane-wave PAW DFT in our DFT code. Each adsorbed fragment and each step was calculated alone on a slab about 11 to 14 Å wide. Learned potentials proposed poses and paths, and rev-vdW-DF2 gave the structures and the adsorbates' harmonic vibrations. r²SCAN+rVV10, optB88-vdW and RPBE are single points on those. optB88-vdW is close kin to rev-vdW-DF2, so their agreement shows little. RPBE has no dispersion, and can leave a molecule unbound on those structures, which acts as a false barrier to its landing, so its kinetics means little for bulky precursors.", "network": "The steps were listed by rule: the loss of each ligand, the scissions of small fragments, chosen transfers of H and of ligands, and the ways to volatile products. A step outside that list may be faster. A metal complex or silane that any of our cycles doses is taken only in the pose in which it lands, even where a step makes it on the face. Some have a form that is lower by 0.2 to about 2 eV, so such a step can be far too slow. No step here joins C* to C2*, which can matter. The co-reactant by itself runs on all this cycle's steps, which depend on the precursor's ligands, so its own deposit, and whether growth counts as self-limited, can differ greatly between cycles on one face.", "rates": "Harmonic transition-state theory, on the adsorbates' own modes less a saddle's lowest, with those under 50 cm⁻¹ raised to that, and ideal gases with their full entropy. There's no tunnelling, and equivalent paths count once. Diffusion and a molecule's landing in its adsorbed state are assumed to have no barrier. An atom joins or leaves a solid, with no barrier, as a bare adatom. On a flat face a lone one usually lies well above the solid, so the last ligand may leave more easily at a real step or island. A metal atom can also do so with one of the face's O, as at a kink, and in a further run with one halogen. Either can give etching, which may or may not be real. Where DFT's layers of a compound film's own elements, or of Al or Zn, gather into islands, atoms also pass straight between those and the solids, which can speed etching as well as growth, though a step's values are a lone adatom's. Other atoms first have to leave theirs.", "simulation": "Our own mean-field rate equations, with 15 sites a nm² and nothing fitted to measurements, ran from the clean face for up to 100 cycles. Residues can go on building up for thousands, so even a growth that isn't marked as still changing may later fall, or stop. By-products never return, one with a metal, Si or B but no C or H leaves no faster than its vapour pressure in that functional allows (where it isn't also a reactant, and the calculated solids and 100 Pa of O2 can make it up; RPBE's is often many powers of ten above the others', and can give false etching), and the face keeps its structure. In a cycle, residues stay on top and block the face, and a solid that their chemical potentials favour is only noted. The precursor was also run by itself, on the steps that all its cycles on this face share, and once more with its metal's carbides, nitrides, oxides and phosphides free to grow and one atomic layer of the film within reach. Any carbon of its own can also become graphite, with no barrier, in a third such run, and in no other. In those three its own O, and its N except on a nitride, are crowded as its other fragments are. No other solid has a surface of its own, so the model can miss the growth of an oxide that ends a real window. The cycles ended sooner only where they repeated exactly, or were very slow to integrate. Any others are marked as still changing if their deposit varied by over 5% plus 0.005 atoms a nm² in the last 30, unless they swing. A swing's mean can depend on the time steps. Bare foreign adatoms that are under 1e-20 a site name no solid, unless the face also holds islands of them, or bare carbon chains. A gas whose solids weren't calculated is assumed to have another halide's vapour pressure: RuF3 takes RhF3's and RuF4 takes RhF4's. In rev-vdW-DF2 at 300 °C, 37 pairs of one metal's like chlorides, bromides and iodides, of which at least one was under 100 Pa, differed by a mean 0.8 powers of ten (6% of the free energy of vaporisation), and Mo's and Rh's fluorides by up to 4.", "crowding": "A fragment's binding weakens as in DFT's layers of it, or of one with the same two or more atoms other than H, and steeply beyond the densest, which a small cell can make too sharp for a large ligand. Any other, and NH3, is raised by the layer's spreading pressure times its van der Waals footprint, and if it's volatile by at most its binding. Any attraction in DFT's layers is left out, unless single atoms gather into islands. A gas with a calculated vapour pressure counts as volatile above 1e-4 Pa, a sharp switch that can itself start or stop the growth. Only this cycle's own layers lend their curves, so another cycle on this face may crowd the same fragment differently. A molecule that may lie on top of the layer takes almost no room, so one that evaporates slowly can pile up past a layer. A metal complex's saddle is raised as its reactants are, and any other by the mean of its two sides. There are no hydrogen bonds between unlike species, so NH3 and H2O are hindered too much. In 5678 of our rev-vdW-DF2 calculations of a fragment or a saddle in a layer of another, made after this rule was chosen, the mean rise was 0.52 eV, and 0.80 eV by this rule, whose mean error was 0.50 eV (77% of the rises' mean size). 40% of those layers were of O, CO, Cl or F, and 75% on pure metals. A full layer can jam, since a step's products need their whole size in it, which can give a false lack of growth. Growth can be very sensitive to those sizes: making one residue 7% smaller cut one cycle's a hundredfold, and giving fragments that differ only in H their own sizes, in place of one, moved some onsets by over 200 K, in several functionals alike. The model also assumes that H crowds only H, that bare metal atoms crowd only each other, that a co-reactant's own O, N, halogen, Si, B, Al or Zn species crowd only each other (but for O beside a halide or oxide precursor), and that all the rest crowd each other. In DFT's layers those groups do crowd each other. The assumption stands in for a real layer's defects and for reactions on top of it, so the groups' amounts can add up to more than a real face holds. One further run has a single group."}, "checks_against_measurements": ["This model missed our pass mark against published processes (70% of each outcome right, and temperatures within 50 K, better than guessing their median and 75% in order). So did an earlier version, whose cases guided its changes. It ran at its own doses, on flat faces, and is fitted to no case, but wasn't built blind to any. Growth counted, self-limited or not, at any temperature that the paper tried, unless one foreign solid stayed favoured. The figures are rev-vdW-DF2's. Its new cases are too few for a pass. Of 6 processes that grew the metal, it grew it in 3, but all of those are just old cases with one more dose. In 6 that grew an oxide or a nitride, it grew no metal, but nothing else either. For 7 precursors, its temperatures of decomposition were a mean 219 K from the published ones (42% of the absolute temperature; +162 K with its sign), or 120 K (23%; +40 K) if their carbon can become graphite, against 85 K for guessing their median. Many of the published ones are only upper bounds, and one is disputed. On the old cases, which are no test of the changes, it grew the metal in 19 of the 24 that did (RPBE in 4, and rev-vdW-DF2 in 2 if every adsorbate crowds every other), and wrongly in 3 of the 11 that didn't. It was off by 78 K (16%; +58 K) in 18 lowest reported temperatures of growth, against 47 K for guessing, and by 267 K (50%; +255 K) in 8 of decomposition, or 126 K (24%; +37 K) with graphite, against 86 K. Temperatures outside 50 to 650 °C count as those ends, and without graphite 9 of the 15 precursors didn't decompose below 650 °C. Most of the processes that grew the metal burn the ligands of Ru, Rh or Ir, and none confirms the model's growth from a chloride, or of a silicide or an aluminide.", "Against the tabulated enthalpies of 26 whole reactions of 12 precursors (halides, carbonyls and RuO₄), for each molecule of precursor, the mean absolute error was 1.57 eV (47% of the mean size) in rev-vdW-DF2, 1.59 (47%) in r²SCAN+rVV10, 1.94 (57%) in optB88-vdW and 1.76 (52%) in RPBE. Every one was too far uphill in every method, so the methods' spread doesn't show this error. VASP repeated three of them in all but RPBE, and was a further 0.05 to 0.36 eV uphill (2% to 13% of the error). In rev-vdW-DF2, 93 differences between them of over 0.3 eV (5.1 on average) were 15% off, and 95% had the right sign. So rev-vdW-DF2 missed our pass mark (0.5 eV and 15%). For 3 that burn two precursors' ligands, the mean absolute error was 5.53 eV (8.9% of the mean size) in rev-vdW-DF2, 4.46 (7.1%) in r²SCAN+rVV10, 5.67 (9.1%) in optB88-vdW and 4.88 (7.8%) in RPBE. So rev-vdW-DF2 missed our pass mark (the same).", "Against 15 barriers of small molecules on Ru, Rh, Ir and NiAl, derived from measurements (three are those of functionals that match molecular beams, one of them RPBE), the mean absolute error was 0.41 eV (46% of the mean size) in rev-vdW-DF2, 0.50 (55%) in r²SCAN+rVV10, 0.35 (39%) in optB88-vdW and 0.16 (18%) in RPBE. On average rev-vdW-DF2 put the 7 from the gas 0.56 eV (77%) too low, the 5 splittings on the surface 0.29 eV (31%) too low and the 3 recombinations 0.28 eV (22%) too high. In rev-vdW-DF2, 29 differences between them of over 0.2 eV (0.87 on average) were 58% off, and 86% had the right sign. So rev-vdW-DF2 missed our pass mark (0.2 eV and 25%, with differences under 50% off and 85% right in sign). RPBE met it. Trends between faces are barely tested. No measured case had a halogen, a precursor or a large ligand, or was on Mo or a silicide.", "Against 9 binding energies of H, O and small molecules on Ru, Rh and Ir, derived from measurements, the mean absolute error was 0.33 eV (29% of the mean size) in rev-vdW-DF2, 0.49 (43%) in r²SCAN+rVV10, 0.33 (29%) in optB88-vdW and 0.29 (25%) in RPBE. In rev-vdW-DF2, all of them were too strong. RPBE's error is mostly that of NH₃ and two alkanes, which it binds too weakly or not at all. In rev-vdW-DF2, 7 differences between them of over 0.2 eV (0.61 on average) were 25% off, and 100% had the right sign. So rev-vdW-DF2 missed our pass mark (0.2 eV and 25%, with differences under 50% off and 85% right in sign). Trends between faces are barely tested. No measured case had a halogen, a precursor or a large ligand, or was on Mo or a compound."], "this_network": {"fragments": 39, "steps": {"with a saddle": 47, "with no saddle on their lowest proposed path": 7, "with an estimated top": 5, "dropped, since a fragment of theirs falls apart by itself": 1}, "layers": 10}, "how_steps_are_given": "All are for the bare face, and count from reactants that lie apart, so crowding changes them. A rate is the constant times each reactant's coverage, and a landing's is for one site at its dose's pressure. The lists of fastest steps rank only scissions, chosen transfers and desorption, and not additions or most other reverse steps, which may be faster.", "cycle": {"simulation": "rev-vdW-DF2's at 400 °C", "outcome": "growth, with solid C favoured; the co-reactant by itself, from the clean face, goes on depositing its own metal", "its mean cycle's balance for each Ru atom, to two figures, without traces but with side reactions, which an endless supply of gas can make huge": "0.18 [RuF5]2(g) + 36 RuF5(g) + 28 Al(CH3)3(g) → Ru(s) + 35 RuF4(g) + 0.84 Al(CH3)F2(g) + 2.6 AlF3(g) + 24 AlF(g) + 41 C2H2(g) + 79 H2(g) + 0.17 CH3(g) + 6 HF(g)", "doubt": "On a real face they may stay, or react in another way.", "route": "One closed route along that cycle's net flows, for one unit of Ru. Others run beside it, so its net reaction needn't be the balance.", "net": {"reaction": "RuF5(g) + 5 Al(CH3)3(g) → Ru(s) + 5 AlF(g) + 15/2 C2H2(g) + 15 H2(g)", "electronic energy, and free energy at 200, 300 and 400 °C with each gas at 1 bar, in eV": {"rev-vdW-DF2": [19.61, 4.3, 1.74, -0.83], "r²SCAN+rVV10": [24.15, 8.84, 6.29, 3.71], "optB88-vdW": [19.33, 4.02, 1.46], "RPBE": [19.63, 4.32, 1.76, -0.81]}, "by_other_methods": {"about": "Enthalpy at 298 K, partly from measurement. The gases and the solid's free atoms are in each method, in Gaussians, with rev-vdW-DF2's vibrations. It has no spin–orbit coupling, whose lowering of a heavy atom would put deposition further downhill. No rate or simulation uses it. Against the tabulated enthalpies of 12 reductions of gaseous halides and oxides by H₂, the mean absolute error was 0.46 eV (20% of the mean size) in ωB97M-V, 0.55 (23%) in ωB97M(2) and 0.35 (15%) in CCSD(T). So ωB97M-V missed our pass mark (0.5 eV and 15%). On the 26 reactions by which the slabs' methods were checked, the mean absolute error was 0.72 eV (21% of the mean size) in ωB97M-V, 0.85 (25%) in ωB97M(2) and 0.32 (9.4%) in CCSD(T). On the 3 that burn ligands, the mean absolute error was 1.68 eV (2.7% of the mean size) in ωB97M-V, 1.68 (2.7%) in ωB97M(2) and 0.32 (2.1%) in CCSD(T) (on the 1 that gave a value). No scored case had Rh or Ir.", "enthalpy_at_25_°C_eV": {"CCSD(T)": 15.24, "ωB97M-V": 16.54, "ωB97M(2)": 16.44}}}, "doses": [{"dose": "RuF5", "sum": "RuF5(g) + 5 Al* → Ru(s) + 5 AlF(g)", "steps": [{"step": "RuF5(g) → RuF5*", "rev-vdW-DF2": [-4.43, 0.0, 1.9, 3.3, 3.7], "r²SCAN+rVV10": [-4.91, 0.0, 0.1, 2.0, 3.2], "optB88-vdW": [-4.51, 0.0, 1.5, 3.7], "RPBE": [-2.82, 0.0, 3.8, 3.7, 3.7]}, {"step": "RuF5* + Al* → RuF4* + AlF*", "note": "In DFT further bonds parted beyond its top.", "rev-vdW-DF2": [-1.99, 0.09, 11.7, 11.9, 12.0], "r²SCAN+rVV10": [-2.01, 0.19, 10.6, 11.0, 11.2], "optB88-vdW": [-2.08, 0.08, 11.8, 12.0, 12.1], "RPBE": [-2.16, 0.15, 11.1, 11.3, 11.5], "bonds_at_the_saddle": "Ru–F 2.00 Å, F–Al 3.26 Å", "log10_prefactor": 12.6}, {"step": "RuF4* → RuF3* + F*", "rev-vdW-DF2": [-0.51, 0.17, 10.8, 11.1, 11.4], "r²SCAN+rVV10": [-0.37, 0.31, 9.4, 9.9, 10.3], "optB88-vdW": [-0.41, 0.25, 10.0, 10.4, 10.8], "RPBE": [-0.64, 0.02, 12.4, 12.4, 12.5], "bonds_at_the_saddle": "Ru–F 2.14 Å", "log10_prefactor": 12.6}, {"step": "RuF3* → RuF2* + F*", "rev-vdW-DF2": [0.01, 0.43, 8.9, 9.7, 10.3], "r²SCAN+rVV10": [0.03, 0.49, 8.4, 9.9], "optB88-vdW": [0.03, 0.44, 8.9, 9.7, 10.2], "RPBE": [-0.04, 0.34, 10.0, 10.6, 11.0], "bonds_at_the_saddle": "Ru–F 2.99 Å", "log10_prefactor": 13.6}, {"step": "RuF2* → RuF* + F*", "rev-vdW-DF2": [-0.41, 0.16, 11.4, 11.7, 11.9], "r²SCAN+rVV10": [-0.42, 0.18, 11.1, 11.5, 11.7], "optB88-vdW": [-0.41, 0.15, 11.5, 11.7, 11.9], "RPBE": [-0.38, 0.15, 11.5, 11.8, 12.0], "bonds_at_the_saddle": "Ru–F 2.54 Å", "log10_prefactor": 13.1}, {"step": "RuF* → Ru* + F*", "rev-vdW-DF2": [0.7, 1.0, 4.5], "r²SCAN+rVV10": [0.65, 1.07, 1.5, 3.4, 4.8], "optB88-vdW": [0.68, 1.3, 3.3, 4.7], "RPBE": [0.92, -0.8, 1.6, 3.2], "bonds_at_the_saddle": "Ru–F 2.66 Å", "log10_prefactor": 12.9}, {"step": "Al* + F* → AlF*", "times": "4", "rev-vdW-DF2": [-1.63, 0.19, 10.8, 11.2, 11.4], "r²SCAN+rVV10": [-1.62, 0.33, 9.4, 10.0, 10.4], "optB88-vdW": [-1.65, 0.18, 11.0, 11.3, 11.6], "RPBE": [-1.92, 0.14, 11.4, 11.7, 11.9], "bonds_at_the_saddle": "Al–F 2.87 Å", "log10_prefactor": 12.9}, {"step": "AlF* → AlF(g)", "times": "5", "rev-vdW-DF2": [2.9, 2.9, -14.6, -9.4, -5.8], "r²SCAN+rVV10": [3.41, 3.41, -20.1, -13.9, -9.6], "optB88-vdW": [2.84, 2.84, -13.9, -8.8, -5.3], "RPBE": [2.54, 2.54, -10.8, -6.2, -3.0], "log10_prefactor": 16.1}, {"step": "Ru* → Ru(s)", "reaction_energy_eV": {"rev-vdW-DF2": -1.34, "r²SCAN+rVV10": -1.37, "optB88-vdW": -1.26, "RPBE": -1.24}}]}, {"dose": "Al(CH3)3", "sum": "5 Al(CH3)3(g) → 5 Al* + 15/2 C2H2(g) + 15 H2(g)", "steps": [{"step": "Al(CH3)3(g) → Al(CH3)3*", "times": "5", "rev-vdW-DF2": [-1.86, 0.0, 5.0, 4.9, 4.9], "r²SCAN+rVV10": [-2.34, 0.0, 5.0, 4.9, 4.9], "optB88-vdW": [-1.74, 0.0, 5.0, 4.9, 4.9], "RPBE": [-0.36, 0.0, 3.2, 2.6, 2.3]}, {"step": "Al(CH3)3* → Al(CH3)2* + CH3*", "times": "5", "note": "Its lowest proposed path had no saddle. Any further barrier is the height of a pose on that path over the lowest one. In DFT further bonds parted beyond its top.", "rev-vdW-DF2": [-0.64, 0.0, 13.0, 13.1, 13.1], "r²SCAN+rVV10": [-0.53, 0.0, 13.0, 13.1, 13.1], "optB88-vdW": [-0.56, 0.0, 13.0, 13.1, 13.1], "RPBE": [-0.73, 0.0, 13.0, 13.1, 13.1], "log10_prefactor": 13.1}, {"step": "Al(CH3)2* → Al(CH3)* + CH3*", "times": "5", "note": "Its lowest proposed path had no saddle. Any further barrier is the height of a pose on that path over the lowest one.", "rev-vdW-DF2": [-0.6, 0.0, 13.0, 13.1, 13.1], "r²SCAN+rVV10": [-0.62, 0.0, 13.0, 13.1, 13.1], "optB88-vdW": [-0.5, 0.0, 13.0, 13.1, 13.1], "RPBE": [-0.48, 0.0, 13.0, 13.1, 13.1], "log10_prefactor": 13.1}, {"step": "Al(CH3)* → Al* + CH3*", "times": "5", "rev-vdW-DF2": [0.19, 0.79, 3.5, 4.9, 5.9], "r²SCAN+rVV10": [0.16, 0.79, 3.6, 5.0, 5.9], "optB88-vdW": [0.33, 0.87, 2.7, 4.2, 5.3], "RPBE": [0.72, 1.21, -1.0, 1.2, 2.7], "bonds_at_the_saddle": "Al–C 2.50 Å", "log10_prefactor": 11.9}, {"step": "CH3* → CH2* + H*", "times": "15", "rev-vdW-DF2": [-0.19, 0.44, 9.4, 10.0, 10.5], "r²SCAN+rVV10": [-0.24, 0.43, 9.4, 10.0, 10.5], "optB88-vdW": [-0.13, 0.49, 8.8, 9.6, 10.1], "RPBE": [-0.12, 0.48, 8.9, 9.6, 10.1], "bonds_at_the_saddle": "C–H 1.59 Å", "log10_prefactor": 13.8}, {"step": "CH2* → CH* + H*", "times": "15", "rev-vdW-DF2": [-0.59, 0.07, 12.9, 12.9, 13.0], "r²SCAN+rVV10": [-0.65, 0.06, 13.0, 13.0, 13.0], "optB88-vdW": [-0.57, 0.08, 12.7, 12.8, 12.8], "RPBE": [-0.55, 0.07, 12.8, 12.9, 12.9], "bonds_at_the_saddle": "C–H 1.50 Å", "log10_prefactor": 13.5}, {"step": "2 CH* → C2H2*", "times": "15/2", "rev-vdW-DF2": [0.42, 1.22, -0.2, 2.1, 3.7], "r²SCAN+rVV10": [0.53, 1.34, -1.6, 1.0, 2.7], "optB88-vdW": [0.45, 1.23, -0.4, 2.0, 3.6], "RPBE": [0.38, 1.17, 0.3, 2.5, 4.1], "bonds_at_the_saddle": "C–C 2.09 Å", "log10_prefactor": 12.8}, {"step": "C2H2* → C2H2(g)", "times": "15/2", "rev-vdW-DF2": [3.22, 3.22, -17.1, -11.2, -7.1], "r²SCAN+rVV10": [3.5, 3.5, -20.1, -13.7, -9.2], "optB88-vdW": [3.0, 3.0, -14.8, -5.5], "RPBE": [2.42, 2.42, -4.2, -1.1], "log10_prefactor": 17.1}, {"step": "2 H* → H2*, with no saddle by assumption", "times": "15", "note": "Many starts of H2* fell apart as they relaxed on the learned potential PET-MAD, so the simulation lets it split and rejoin with no saddle, beside any path that has one. DFT didn't test that.", "reaction_energy_eV": {"rev-vdW-DF2": 0.71, "r²SCAN+rVV10": 0.77, "optB88-vdW": 0.67, "RPBE": 0.66}}, {"step": "H2* → H2(g)", "times": "15", "rev-vdW-DF2": [0.52, 0.52, 9.1, 9.9, 10.5], "r²SCAN+rVV10": [0.69, 0.69, 7.3, 8.5], "optB88-vdW": [0.44, 0.44, 9.9, 10.6, 11.1], "RPBE": [0.28, 0.28, 11.6, 12.0, 12.3], "log10_prefactor": 14.5}]}]}, "competing_reactions": {"fastest_steps_of_each_reactant_and_ligand": {"RuF5*": [{"step": "RuF5* + Al(CH3)2* → RuF4* + AlF* + 2 CH3*", "note": "Its top isn't a converged saddle, but is held where a learned potential's was. No minimum was found for Al(CH3)2F*, whose pieces stand for it.", "rev-vdW-DF2": [-2.4, 0.0, 13.0, 13.1, 13.1], "r²SCAN+rVV10": [-2.47, 0.0, 13.0, 13.1, 13.1], "optB88-vdW": [-2.25, 0.0, 13.0, 13.1, 13.1], "RPBE": [-1.92, 0.0, 12.9, 12.8, 12.6], "log10_prefactor": 13.1}, {"step": "RuF5* + Al* → RuF4* + AlF*", "values": "as above"}, {"step": "RuF5* → RuF4* + F*", "rev-vdW-DF2": [-0.36, 0.29, 10.3, 10.8, 11.2], "r²SCAN+rVV10": [-0.39, 0.39, 9.1, 9.9, 10.4], "optB88-vdW": [-0.43, 0.28, 10.4, 10.9, 11.2], "RPBE": [-0.24, 0.26, 10.6, 11.0, 11.4], "bonds_at_the_saddle": "Ru–F 2.68 Å", "log10_prefactor": 13.3}, {"step": "RuF5* → RuF5(g)", "rev-vdW-DF2": [4.43, 4.43, -28.2, -20.2, -14.5], "r²SCAN+rVV10": [4.91, 4.91, -33.4, -24.4, -18.1], "optB88-vdW": [4.51, 4.51, -29.1, -20.9, -15.2], "RPBE": [2.82, 2.82, -11.1, -6.0, -2.5], "log10_prefactor": 18.8}], "Al(CH3)3*": [{"step": "Al(CH3)3* → Al(CH3)2* + CH3*", "values": "as above"}, {"step": "RuF5* + Al(CH3)3* → Al(CH3)3F* + RuF4*", "note": "Its lowest proposed path had no saddle. Any further barrier is the height of a pose on that path over the lowest one. In DFT further bonds parted beyond its top.", "rev-vdW-DF2": [-1.82, 0.43], "r²SCAN+rVV10": [-1.79, 0.58, 6.3, 7.4, 8.2], "optB88-vdW": [-1.84, 0.35, 9.4, 9.9], "RPBE": [-1.71, 0.7, 5.0, 6.3, 7.3], "log10_prefactor": 12.5}, {"step": "Al(CH3)3* → Al(CH3)3(g)", "rev-vdW-DF2": [1.86, 1.86, -1.2, 2.2, 4.5], "r²SCAN+rVV10": [2.34, 2.34, -6.3, -2.0, 1.0], "optB88-vdW": [1.74, 1.74, 0.1, 3.3, 5.5], "RPBE": [0.36, 0.36, 13.0, 13.1, 13.1], "log10_prefactor": 18.5}], "CH3*": [{"step": "CH3* → CH2* + H*", "values": "as above"}, {"step": "CH3* → CH3(g)", "rev-vdW-DF2": [2.48, 2.48, -9.2, -4.7, -1.6], "r²SCAN+rVV10": [2.46, 2.46, -9.0, -4.5, -1.4], "optB88-vdW": [2.33, 2.33, -7.6, -3.4, -0.5], "RPBE": [1.78, 1.78, -1.7, 1.5, 3.7], "log10_prefactor": 17.1}]}, "the_precursor_alone": {"gases_given_off_less_taken_up_per_nm2": {"RuF5(g)": -12, "RuF4(g)": 12, "[RuF5]2(g)": -0.2}, "left_on_each_nm2": {"F*": 15}, "doubt": "On a real face they may stay, or react in another way.", "one_of_its_routes": "RuF5(g) → RuF4(g) + F*", "steps": [{"step": "RuF5(g) → RuF5*", "values": "as above"}, {"step": "RuF5* → RuF4* + F*", "values": "as above"}, {"step": "RuF4* → RuF4(g)", "rev-vdW-DF2": [4.07, 4.07, -24.4, -17.0, -11.8], "r²SCAN+rVV10": [4.28, 4.28, -26.6, -18.8, -13.4], "optB88-vdW": [4.19, 4.19, -25.6, -18.0, -12.7], "RPBE": [2.42, 2.42, -6.8, -2.5, 0.6], "log10_prefactor": 18.8}]}, "by_thermodynamics": {"RuF5": "none", "Al(CH3)3": {"reaction": "Ru(s) + Al(CH3)3(g) → RuAl(s) + 3/4 C(s) + 9/4 CH4(g)", "electronic energy, and free energy at 200, 300 and 400 °C with each gas at 1 bar, in eV": {"rev-vdW-DF2": [-2.53, -2.86, -2.93, -2.99], "r²SCAN+rVV10": [-2.71, -3.04, -3.11, -3.17], "optB88-vdW": [-2.4, -2.73, -2.8, -2.86], "RPBE": [-2.41, -2.74, -2.81, -2.88]}}}}, "simulated_growth": {"about": "Simulated every 25 °C. Growth is the metal's atoms a nm² in the last cycle, and counts from 0.15. That deposit may then still be changing, by tenfold or more. What one reactant deposits otherwise is named at about that share, and etching is a net loss of the metal. Such rates assume an endless supply of gas. Self-limited growth needn't be saturated, since the cycle may clear the residues that stop a reactant by itself. A window is where growth is self-limited, the metal's share of the deposit is within 9 at.% of the film's, the precursor doesn't go on depositing with its residues, and no foreign solid is named. One is named only if it's favoured at the end of every dose (in unlimited growth, of the precursor's), among the elements and the incomplete set of compounds, nearly all binary, that were calculated. The face also has to hold over one atom a nm² of each of its foreign elements, even if only in whole ligands, so a solid may be favoured within a window too. Of several, the one that gains most for each of its atoms is named, though another may be more stable. Where the cycles swing, and no solid passes that test in all of them, one that passes it in over half of them is named. All four functionals put every checked deposition from a halide, a carbonyl or RuO4 too far uphill, by about half of its enthalpy's mean size, so a lack of growth, or etching, may be false even where they agree.", "doubt": "That rate is an upper bound, and the pressure can be several powers of ten off, so any etching, onset or end of growth there is unsure. Such swings need the model's uniform layer, and may not be real.", "rev-vdW-DF2": {"°C": [100, 150, 250, 350], "Ru in a cycle": [0, 0, 0, 0, 0], "Ru from the precursor alone": [0, 0, 0, 0, 0, 0, 0], "atoms from Al(CH3)3 alone, in one dose after a long exposure of the clean face": [0, 0, 0, 0.017, 0.25, 2.4, 16], "where_the_layer_swings_from_cycle_to_cycle_so_that_the_last_ones'_mean_is_given": "400 °C"}, "r²SCAN+rVV10": {"outcomes": {"50 to 200 °C": "no growth of Ru, with solid C favoured", "225 to 300 °C": "no growth of Ru, with solid AlF3 favoured", "325 to 425 °C": "no growth of Ru, with solid AlF3 favoured; the co-reactant by itself, from the clean face, goes on depositing its own metal", "450 to 500 °C": "no growth of Ru, with solid C favoured; the co-reactant by itself, from the clean face, goes on depositing its own metal", "525 to 650 °C": "the cycles deposit an excess of the co-reactant's metal, off the film's composition, with solid C favoured; the co-reactant by itself, from the clean face, goes on depositing its own metal"}, "°C": [100, 150, 250, 350], "Ru in a cycle": [0, 0, 0, 0, 0, 0, 0], "Ru from the precursor alone": [0, 0, 0, 0, 0, 0, 0], "atoms from Al(CH3)3 alone, in one dose after a long exposure of the clean face": [0, 0, 0, 0, 0.071, 0.71, 5.5], "earlier_cycles_that_did_grow_where_the_last_doesn't,_if_ten_or_more": {"150 °C": 17}, "at_400_°C_where_the_cycles_give_no_growth": {"left_on_each_nm2": {"AlF*": 13, "Al*": 7.1, "C2*": 6.4, "F*": 2.9}}}, "optB88-vdW": {"°C": [100, 150, 250, 350], "Ru in a cycle": [0, 0, 0, 0, 0, 0], "Ru from the precursor alone": [0, 0, 0, 0, 0, 0, 0], "atoms from Al(CH3)3 alone, in one dose after a long exposure of the clean face": [0, 0, 0, 0.023, 0.29, 2.3, 13], "still_changing_in_the_last_cycle": "125 °C", "at_325_°C_where_the_cycles_give_no_growth": {"left_on_each_nm2": {"Al*": 14, "AlF*": 12, "C2*": 4.5, "CHC*": 1.4}, "most_limiting_step": "RuF* → Ru* + F*, in the dose and purge of RuF5. Made ten times faster both ways, it raises the growth a few cycles later from 0.1 to 0.38, the most of 19 tried that pile up no residue. It makes a bare adatom, which real growth may not need."}}, "RPBE": {"°C": [100, 150, 250, 350], "Ru in a cycle": [0, 0], "Ru from the precursor alone": [0, 0, 0, 0, 0, 0, 0], "atoms from Al(CH3)3 alone, in one dose after a long exposure of the clean face": [0, 0, 0, 0, 0.01, 0.077, 0.43], "at_200_°C_where_the_cycles_give_no_growth": {"left_on_each_nm2": {"Al(CH3)*": 6.2, "CHC*": 4.4, "CH*": 1.8}, "most_limiting_step": "RuF* → Ru* + F*, in the dose and purge of RuF5. Made ten times faster both ways, it raises the growth a few cycles later from 0.014 to 0.11, the most of 34 tried that pile up no residue. It makes a bare adatom, which real growth may not need."}}, "rev-vdW-DF2, if every adsorbate crowds every other": {"50 to 175 °C": "no growth of Ru", "200 °C": "no growth of Ru, with solid AlF3 favoured", "225 to 600 °C": "no growth of Ru", "650 °C": "self-limited growth"}, "rev-vdW-DF2, if a metal atom can join or leave the film with one halogen, as at a kink": {"50 to 150 °C": "no growth of Ru, with solid C favoured", "175 to 250 °C": "no growth of Ru, with solid AlF3 favoured", "275 °C": "no growth of Ru, with solid C favoured", "300 to 325 °C": "no growth of Ru, with solid C favoured; the co-reactant by itself, from the clean face, goes on depositing its own metal", "350 °C": "growth, with solid C favoured; the co-reactant by itself, from the clean face, goes on depositing its own metal", "375 °C": "no growth of Ru, with solid C favoured; the co-reactant by itself, from the clean face, goes on depositing its own metal", "400 °C": "growth, with solid C favoured; the co-reactant by itself, from the clean face, goes on depositing its own metal", "425 to 450 °C": "growth, off the film's composition, with solid C favoured; the co-reactant by itself, from the clean face, goes on depositing its own metal", "475 to 525 °C": "the cycles deposit an excess of the co-reactant's metal, off the film's composition, with solid C favoured; the co-reactant by itself, from the clean face, goes on depositing its own metal", "550 to 650 °C": "etching, with solid C favoured; the co-reactant by itself, from the clean face, goes on depositing its own metal"}}, "one_simulated_cycle": {"about": "Only the largest amounts are given.", "doses": [{"dose": "RuF5", "gases_given_off_less_taken_up": {"RuF5(g)": -19, "RuF4(g)": 18, "AlF(g)": 13, "HF(g)": 2.4, "C2H2(g)": 0.91, "AlF3(g)": 0.56, "Al(CH3)F2(g)": 0.1}, "left_after_its_purge": {"C2*": 5.9, "F*": 3.6, "Al(CH3)3F*": 0.33}}, {"dose": "Al(CH3)3", "gases_given_off_less_taken_up": {"H2(g)": 42, "C2H2(g)": 21, "Al(CH3)3(g)": -15, "AlF3(g)": 0.81, "HF(g)": 0.77, "Al(CH3)F2(g)": 0.34, "AlF(g)": 0.32}, "left_after_its_purge": {"Al*": 7.9, "C2*": 6.0, "AlF3*": 1.6, "Al(CH3)*": 1.5, "F*": 1.4}}]}, "simulated_window_up_to_400_°C": {"rev-vdW-DF2": "none", "r²SCAN+rVV10": "none", "optB88-vdW": "none", "RPBE": "none", "agreement": "No functional has one.", "rev-vdW-DF2, if every adsorbate crowds every other": "none", "rev-vdW-DF2, if a metal atom can join or leave the film with one halogen, as at a kink": "none", "self-limited growth, without the window's other conditions": {"rev-vdW-DF2": "none", "r²SCAN+rVV10": "none", "optB88-vdW": "none", "RPBE": "225 to 400 °C"}}}